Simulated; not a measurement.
{"formula": "Sr2Cu3O5", "space_group": "Immm", "property": "surface energy and band edges", "of": {"face": "(0 1 1)", "terminations": ["half a plane of Sr, with O at 0.40 Å and Sr at 0.81 Å beneath it as cut", "half a plane of Sr, with O at 0.43 Å and Cu at 0.70 Å beneath it as cut"]}, "method": {"name": "r²SCAN on a slab", "program": "dft"}, "notes": ["The cut leaves half of one plane on each side, and a face that ends in a whole plane can have very different values.", "The cut breaks 18.5 Sr–O (2.59 to 2.69 Å) and 9.3 Cu–O (1.95 Å) bonds per nm², for the two new faces together.", "The slab's two sides differ, so its energy and stress are their means, and any pair of numbers is in the order of the terminations.", "The slab is bare and stoichiometric. A learned potential (PET-OMat) chose its cut and starting positions, from which r²SCAN relaxed it, with its middle held.", "The remaining notes are on the crystal's structure and ground state.", "A real form can lie above another if it is made at high pressure or temperature. DFT can also misrank two forms, as r²SCAN puts rutile above anatase, and hcp Co above bcc.", "r²SCAN can choose the wrong magnetic order, or give one to a crystal that really has none."], "caution": "Some of these results are doubtful; see the notes after them.", "structure": {"cell": {"a": 3.409, "b": 3.902, "c": 18.587}, "sites": [["Sr", "4i", 0, 0, 0.3941], ["Cu", "2a", 0, 0, 0], ["Cu", "4i", 0, 0, 0.2112], ["O", "2d", 0.5, 0, 0.5], ["O", "4i", 0, 0, 0.1039], ["O", "4j", 0.5, 0, 0.2823]], "relaxed_in": "r²SCAN", "starting_structure": "a calculated one from the Materials Project", "slab": {"atoms": 60, "thickness_A": 11.5, "surface_cell": {"a": 6.82, "b": 9.65, "gamma": 79.8}}}, "values": {"mean_surface_energy_J_per_m2": null, "ionisation_energy_eV": null, "electron_affinity_eV": null}, "ground_state": {"method": "r²SCAN", "program": "dft", "energy_above_hull_meV_per_atom": 46, "magnetic_order": "antiferromagnetic"}, "notes_on_the_results": {"notes": ["The slab, or the cell that it's set against, may not have kept the crystal's state of spins and orbitals. So its figures are unreliable, and none is given as a value.", "The remaining notes are on the crystal's structure and ground state.", "Another structure of this formula, one from the Materials Project in space group Cmmm, lies 38 meV per atom below the crystal.", "Without a U, the gap in r²SCAN of a compound with moments on an open d shell can be several times too narrow."], "on_the_method": {"known_error": "None applies, since it gives no value."}}, "run_times": {"this_property": ["The learned potential PET-OMat, first guess at the structure, which DFT may not use (20 atoms): 9 s on 4 vCPUs (AMD EPYC).", "The learned potential PET-OMat, screening and relaxations of candidate slabs, 5 runs: from 1.7 min (at most 96 atoms, 1 face) to 5.7 min (at most 96 atoms, 9 faces) on 16 vCPUs (AMD EPYC), summing to 16 min.", "r²SCAN single point, 5 runs (spin-polarised, cell with vacuum): from 5.7 min (60 atoms, 36 k-points) to 2.1 h (100 atoms, 48 k-points) on 32 vCPUs, summing to 4.9 h.", "r²SCAN single point, 13 runs (spin-polarised): from 40 s (20 atoms, 144 k-points) to 55 min (100 atoms, 15 k-points, cell with vacuum) on 16 vCPUs (AMD EPYC), summing to 2.9 h.", "r²SCAN relaxation in a fixed cell, 6 runs (spin-polarised, cell with vacuum): from 7.3 min (40 atoms, 25 k-points, 6 steps) to 2.5 h (100 atoms, 12 k-points, 11 steps) on 16 vCPUs (AMD EPYC), summing to 6.1 h.", "r²SCAN relaxation in a fixed cell, 2 runs (spin-polarised, cell with vacuum): 69 min (80 atoms, 9 k-points, 6 steps) and 82 min (120 atoms, 20 k-points, 9 steps) on 32 vCPUs (AMD EPYC).", "r²SCAN single point with band energies, 3 runs (spin-polarised): from 22 s (20 atoms, 108 k-points, bands at 1 k-point) to 78 min (100 atoms, 15 k-points, bands at 17 k-points, cell with vacuum) on 16 vCPUs (AMD EPYC), summing to 1.8 h.", "r²SCAN single point with band energies (20 atoms, 36 k-points, bands at 1 k-point, spin-polarised): 30 s on 4 vCPUs (AMD EPYC).", "HSE06 single point with band energies (20 atoms, 36 k-points, bands at 6 k-points, spin-polarised): 3.5 min on 16 vCPUs (AMD EPYC).", "HSE06 single point, with its SCF unconverged (40 atoms, 16 k-points, spin-polarised, cell with vacuum): 5.8 min on 16 vCPUs (AMD EPYC).", "HSE06 single point, with its SCF unconverged (80 atoms, 9 k-points, spin-polarised, cell with vacuum): 19 min on 32 vCPUs (AMD EPYC).", "HSE06 single point (40 atoms, 16 k-points, spin-polarised, cell with vacuum): 79 min on 16 vCPUs (AMD EPYC).", "r²SCAN relaxation in a fixed cell, with its SCF unconverged (80 atoms, 9 k-points, spin-polarised, cell with vacuum): 13 min on 16 vCPUs (AMD EPYC).", "HSE06 single point, unfinished (80 atoms, 9 k-points, spin-polarised, cell with vacuum): 5.0 h on 32 vCPUs (AMD EPYC).", "r²SCAN single point, with its SCF unconverged, 2 runs (100 atoms, 15 k-points, spin-polarised, cell with vacuum): 51 min to 2.4 h each on 16 vCPUs (AMD EPYC).", "r²SCAN single point, out of memory (100 atoms, 15 k-points, spin-polarised, cell with vacuum): 3 s on 32 vCPUs (AMD EPYC).", "Together these used 663 vCPU-hours.", "These runs were for 5 cuts of its faces together."]}}